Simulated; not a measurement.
{"formula": "Nb8W", "space_group": "I4/mmm", "property": "optical response and colour of a metal", "method": {"name": "r²SCAN", "program": "dft", "known_error": "In our tests on 21 metals, its reflectance near 633 nm missed the measured one by 4 percentage points in the median, but by 19 to 28 in copper, TiN and AuAl₂, and in an earlier test by 38 in VN."}, "notes": ["The spectrum is that of independent particles, without local fields or spin–orbit coupling. The free electrons' damping isn't calculated, but taken as 0.1 eV. The transitions between bands are smeared by 0.1 eV, and their lifetimes, which would smooth peaks and dips, are left out.", "A reflectance is a flat surface's at normal incidence, and the colour is that of its mirror reflection in daylight. They and ε are means over polarisations. The film is free-standing and has that mean ε, and the sunlight is AM1.5G. The sphere is far smaller than the wavelength, and a value for a range is a mean over photon energy.", "The lowest plasmon is taken as the first energy at which ε₁ rises through zero with an ε₂ under 2, or under 5 if that zero is sharp. The strongest peak of energy loss can lie far higher. Over 8 eV ε₁ often grazes zero, so the plasmon can be many eV wide, and another zero could have counted. Its energy hasn't been tested against measurement."], "structure": {"cell": {"a": 9.873, "c": 3.279}, "sites": [["Nb", "8h", 0.3368, 0.3368, 0], ["Nb", "8i", 0.3331, 0, 0], ["W", "2a", 0, 0, 0]], "relaxed_in": "r²SCAN", "starting_structure": "a calculated one from the Alexandria database"}, "values": {"unscreened_plasma_energy_of_free_electrons_eV": 7.38, "least_unscreened_plasma_energy_over_polarisations_eV": 6.94, "polarisation_of_plasmon_and_onset": "along c", "lowest_plasmon_eV": 10.59, "interband_onset_eV": null, "reflectance_percent": {"450 nm": 58, "550 nm": 55, "633 nm": 57, "650 nm": 57}, "permittivity_at_633_nm": {"ε1": -2.3, "ε2": 21}, "interband_ε2": {"0.5 eV": 59, "0.75 eV": 18, "1 eV": 12, "1.25 eV": 13, "1.5 eV": 16, "2 eV": 21, "3 eV": 19, "5 eV": 23}, "plasmonic_quality_−ε1/ε2_at_633_nm": 0.11, "colour_CIELAB": {"L*": 79, "a*": 2, "b*": -1, "C*": 2}, "sunlight_absorbed_by_an_opaque_piece_percent": 31, "daylight_through_a_10_nm_film_percent": 20, "width_of_hyperbolic_range_eV": 0.0, "absorption_of_a_small_sphere_in_water_um2_per_um3": {"400 to 700 nm": 12, "700 to 1350 nm": 4.7}, "mean_interband_ε2_from_800_to_2500_nm": 18}, "ground_state": {"method": "r²SCAN", "program": "dft", "energy_above_hull_meV_per_atom": 6, "magnetic_order": "none"}, "notes_on_the_results": {"notes": ["The free electrons' plasma energy is 7.38 eV (6.9 across c and 8.2 along c). The plasmon is given for light polarised along c, where the crystal conducts best. That polarisation's ε₁ first rises through zero at 2.49 eV, but with an ε₂ of 21 that is too damped to count as a plasmon. The lowest zero that is sharp, or has little loss, is the plasmon at 10.59 eV.", "Up to 8 eV, the mean ε₂ of the transitions between bands has local peaks of 23 at 2.7 eV and 28 at 4.8 eV. For light polarised along c, the ε₂ of the transitions between bands is already over 1 at 0.3 eV, the lowest energy that is looked at, so no onset is given. A clear window, in which it stays under 1 just above the plasmon, is looked for only where the plasmon lies under 5 eV.", "Between 0.5 and 5 eV, a small sphere of it in water absorbs with its most prominent peak at 3.73 eV, where its cross-section for each volume is 26 μm² per μm³ and ε is 0.12 + 14i for the polarisation that absorbs most. The sphere's plasmon needs ε₁ near −3.5 and a small ε₂.", "From 2.38 eV to 2.49 eV, ε₁ is negative for one polarisation and positive for another. But to count as hyperbolic it has to be larger in size than ε₂ in both, and no such range is 0.05 eV wide. Within that stretch it comes nearest at 2.45 eV, where ε is 0.25 + 22i across c and −0.24 + 21i along c."]}, "run_times": {"this_property": ["r²SCAN single point with independent-particle optics (9 atoms, 375 k-points, 93 empty bands): 16 min on 4 vCPUs (AMD EPYC)."]}}